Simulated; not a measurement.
{"formula": "Ba2ZnBi2", "space_group": "Ibam", "property": "point defect", "of": {"defect": "Ba vacancy"}, "method": {"name": "r²SCAN+rVV10 supercell at one k-point, searched from several starting structures in PBEsol, corrected for its size, and set against HSE06's band edges", "program": "VASP 6.6.1, with our DFT code for the band edges and the permittivity, and pydefect 0.10.1 for the correction"}, "notes": ["Charges from +2 to −2 were calculated, in a supercell of 50 atoms whose images lie 13.4 Å apart. There, at one mean-value k-point, away from Γ, VASP relaxed 25 defect structures with PBEsol, and then, with r²SCAN+rVV10, the best at each charge that the defect held. A relaxation stops, often at its first step in the second functional, once it is predicted to gain under 4 meV more in the first or 8 meV in the second, and that gain is counted. One that runs out of steps may have up to 50 meV left. The size correction (after Kumagai and Oba) uses a static permittivity of 17 to 26 by axis.", "At a charge of 0 or above, the vacancy's holes can bond the anions around it in many ways. So further starting structures brought those anions together, or moved one towards the empty site. The most promising new structures, if any, were also relaxed in r²SCAN+rVV10, and count where it finds them clearly lower. A still lower one isn't ruled out.", "Only the nearest neighbours are listed, so longer bonds may be left out.", "The remaining notes are on the crystal's structure and ground state.", "Without spin–orbit coupling, the gap in r²SCAN+rVV10 of a compound of Pb, Bi or Po can be far wider than the real one, as it is in PbTe and Bi₂Te₃.", "With spin–orbit coupling a gap in r²SCAN+rVV10 is usually too narrow, so it needn't be nearer the real one than the gap without."], "caution": "Some of these results are doubtful; see the notes after them.", "structure": {"cell": {"a": 7.299, "b": 14.372, "c": 7.096}, "sites": [["Ba", "8j", 0.207, 0.3647, 0], ["Zn", "4a", 0, 0, 0.25], ["Bi", "8j", 0.2088, 0.1129, 0]], "relaxed_in": "r²SCAN+rVV10", "starting_structure": "a measured one from the Crystallography Open Database"}, "values": {"host_band_gap_eV": 0.55, "stable_charges": [0, -1, -2], "transition_levels": [{"charges": "0/-1", "above_valence_band_eV": 0.01, "below_conduction_band_eV": 0.54, "kind": "shallow acceptor"}, {"charges": "-1/-2", "above_valence_band_eV": 0.04, "below_conduction_band_eV": 0.51, "kind": "shallow acceptor"}], "formation_energy_with_fermi_level_at_valence_band_top_eV": {"0": 1.67, "-1": 1.68, "-2": 1.73}, "formation_energy_with_fermi_level_in_mid_gap_eV": 1.18, "growth_for_these_energies": {"favours_the_defect": "most", "chemical_potentials_from_elements_at_0_K_eV": {"Ba": -2.17}, "in_equilibrium_with": ["solid Ba₂Bi₃ from the Materials Project", "solid BaZn₁₃ from the Materials Project"]}, "opposite_growth": {"chemical_potentials_from_elements_at_0_K_eV": {"Ba": -1.53}, "in_equilibrium_with": ["solid BaZn₁₃ from the Materials Project", "solid Ba₅Bi₄ (structure by analogy)"], "adds_to_formation_energy_eV": 0.64}}, "ground_state": {"method": "r²SCAN+rVV10", "program": "our DFT code", "energy_above_hull_meV_per_atom": 0, "magnetic_order": "none"}, "notes_on_the_results": {"notes": ["Aligned by the mean electrostatic potential, HSE06's valence-band top lies 0.12 eV below r²SCAN+rVV10's, and its conduction-band bottom 0.16 eV above r²SCAN+rVV10's, whose gap is 0.27 eV with the supercell's settings. Spin–orbit coupling is left out, and may narrow that gap by up to about 1 eV. Unless it is said below, a deep level stays put while those edges move, so its depth changes by that edge's shift.", "The level (0/−1) is shallow: no deeper state of its hole was found by a search that began in PBEsol, and a hydrogen-like model with a calculated band mass of 0.34 free-electron masses binds it by roughly 0.011 eV. The level (−1/−2) is shallow: no deeper state of its hole was found by a search that began in PBEsol, and a hydrogen-like model with a calculated band mass of 0.34 free-electron masses binds it by roughly 0.044 eV.", "At a charge of −2, its 2 nearest Zn (at first 3.39 Å away) move about 0.45 Å inwards, and its 6 nearest Bi (at first 3.62 to 3.68 Å away) move about 0.05 Å outwards.", "At a charge of 0 it or the atoms near it can rearrange, but the best such structure that was found misses being stable by 0.32 eV where it comes nearest: one Bi atom nearby moves 2.7 Å towards the site, and then has 2 Zn at 2.74 to 2.93 Å, 1 Bi at 3.25 Å and 3 Ba at 3.73 Å.", "With the Fermi level at the valence-band top, the formation energy is 2.53 eV at a charge of +2. By these runs that charge is never stable, and in a larger cell the defect may not keep it.", "The remaining notes are on the crystal's structure and ground state.", "Spin–orbit coupling takes the ground state's density of states at the Fermi level from 0.00 to 0.07 per eV per atom."], "on_the_method": {"known_error": "This sort of defect wasn't checked systematically, but donors' levels deeper than 0.1 eV were 0.4 eV from measured ones on average, and anion vacancies' 0.6 eV; formation energies were 0.5 eV off for Schottky and Frenkel pairs, nearly all in halides, and a like calculation of neutral oxygen vacancies was 0.8 eV off."}}, "run_times": {"this_property": ["Our DFT code, r²SCAN single point, 2 runs (10 atoms): 9 s (32 k-points) and 12 s (120 k-points) on 4 vCPUs (AMD EPYC).", "Our DFT code, r²SCAN single point with band energies (10 atoms, 72 k-points, bands at 80 k-points): 10 s on 16 vCPUs (AMD EPYC).", "Our DFT code, r²SCAN single point with band energies (10 atoms, 72 k-points, bands at 22 k-points): 17 s on 4 vCPUs (AMD EPYC).", "Our DFT code, HSE06 single point with band energies (10 atoms, 48 k-points, bands at 2 k-points): 96 s on 16 vCPUs (Intel Xeon).", "Our DFT code, r²SCAN single point with band energies (10 atoms, 48 k-points, bands at 4 k-points): 13 s on 4 vCPUs (Intel Xeon Platinum 8488C).", "Our DFT code, r²SCAN DFPT Γ-point phonons, permittivity and Born charges with their ground state (10 atoms, 120 k-points, 7×7×7 k-mesh for the density and further k-points of its own for the field's response): 11 s on one H100 GPU.", "pydefect, finite-size charge corrections, 18 runs: 2 to 3 s each on 4 vCPUs, summing to 42 s.", "Its runs, timed or not, include those on the perfect crystal, and any on an element, but not those behind its hull of competing phases."]}}